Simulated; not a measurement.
{"property": "adsorption energy", "adsorbate": "Al(NMe2)3", "adsorbate_name": "tris(dimethylamido)aluminium", "adsorbate_formula": "C6H18AlN3", "surface": "bare Cu(111)", "series": ["Adsorption of compounds of Al on bare Cu(111), changing the ligands", "Adsorption of the compounds M(NMe2)3 on bare Cu(111), changing the central atom M", "Adsorption of Al(NMe2)3 on the close-packed faces of bare metals, changing the metal", "Adsorption of Al(NMe2)3 on the metals, nitrides and oxides that meet in selective deposition, changing the surface"], "definition": "The energy of the slab with one adsorbate, less those of the relaxed clean slab and the free adsorbate, so that a negative one means binding. It has no zero-point, thermal or spin–orbit term.", "method": "Plane-wave PAW DFT, with a dipole correction and Gaussian smearing of 0.2 eV, extrapolated to none. r²SCAN+rVV10 relaxed the slabs at a cutoff of 570 eV with a shifted 2×2 mesh, and their energies are single points with a shifted 3×3 mesh. rev-vdW-DF2 and vdW-DF2 each relaxed the lowest structure and its references again, with no search of its own (so a looser form may be lower in it) and with the slab scaled to its own lattice, at 510 eV (570 for vdW-DF2). The free adsorbate is in a box, at Γ with 0.01 eV of smearing, relaxed from a conformer that the learned potential OrbMol chose. The DFT code's cutoffs are the middle of a smooth edge, and its single points have its search for lower electronic states. The slab's runs have no spin.", "slab": "The slab was cut from the bulk crystal, with 4 atomic layers. The lowest 2 are held at the bulk's places. Its pattern was then repeated in a wider cell. Its cell has 108 Cu, and one adsorbate on one side, which is 0.67 per nm².", "search": "The learned potential PET-MAD with D3 and another learned potential proposed poses from 240 starts and 48 further moves. DFT took a few steps in 10 trials, and went on to relax 2. The search was for the whole molecule, and didn't look for its reactions, whose products may lie much lower. Starts were put in contact, so a barrier may lie between the gas and a structure here.", "known_errors": "Against 16 measured energies of NH₃ and small organic molecules on Cu, Ag, Au and Pt, r²SCAN+rVV10 failed our check. It missed them by 0.22 eV on average (31% of their mean), always binding too strongly, and changes between like cases by 0.22 eV (42%). The other methods' errors in the energies were 11% in rev-vdW-DF2, 34% in vdW-DF2 and 55% in RPBE (4 cases). None of those adsorbates had Al. Against the RPA on its own structures, on Cu, Ru, Mo and TiN, r²SCAN+rVV10 bound molecules more strongly by 0.42 eV on average (44%, in 38 cases), and atoms and radicals by 0.45 eV (12%, in 17). rev-vdW-DF2 did so by 21% and 13%. In 70 random cases, two searches that were at least as thorough as this one differed by over 0.05 eV in five (by up to 1.2 eV, or about 50%), and in a sixth only one of them found a minimum with the molecule whole. So a lower structure is missed in a few per cent or more. In 25 cases, 1.3 to 2 times the area moved the energy by 0.02 eV on average (1%), and 0.19 at most. On ten metallic faces two more held layers moved CO's and O's energies by 0.06 eV on average (2%), and by 0.13 at most.", "notes": ["The energies count from a single molecule, but its vapour can be largely dimers or larger clusters, from which it would bind less strongly."], "adsorption_energy_eV": {"r²SCAN+rVV10": -2.09, "rev-vdW-DF2": -1.61, "vdW-DF2": -0.76}, "agreement": "The 3 functionals agree on the sign. They span 1.33 eV, or 64% of r²SCAN+rVV10's value.", "log10_of_the_desorption_rate_per_s": {"about": "Only an estimate, which takes the binding energy for the barrier. Its prefactor of 1e16 per second is assumed, and could be off by two or three powers of ten. Each 0.1 eV of error in the energy is about another, and r²SCAN+rVV10 mostly binds too strongly, so the true rate is probably higher, and may lie outside the range. A reaction may come first.", "150 °C": {"r²SCAN+rVV10": -9, "range_over_the_functionals": [-9, 7]}, "300 °C": {"r²SCAN+rVV10": -2, "range_over_the_functionals": [-2, 9]}}, "in_r²SCAN+rVV10": {"geometry": {"about": "A bond here is a distance within 0.4 Å of the sum of two covalent radii, or 0.3 Å with H.", "binding": "Its Al is bonded to 2 Cu of the surface; 2 of its N are each bonded to 1 Cu of the surface.", "bonds_to_the_surface": {"adsorbate Al (which had bonds to 3 N) to surface Cu": {"ang": [2.55, 2.65], "bond_index_ICOBI": [0.34, 0.14]}, "adsorbate N (which had bonds to 2 C and 1 Al) to surface Cu": {"ang": [2.1, 2.16], "bond_index_ICOBI": [0.19, 0.18]}}, "height_of_its_lowest_Al_over_the_outermost_Cu_ang": 2.27, "its_most_changed_bonds_free_and_adsorbed_ang": {"Al–N": [[1.777, 1.899], [1.777, 1.887], [1.777, 1.807]], "C–N": [[1.447, 1.472], [1.447, 1.468], [1.447, 1.466], [1.447, 1.465]]}, "largest_move_in_the_slab_but_for_H_ang": {"Cu": 0.22}, "shortest_distance_to_its_periodic_images_ang": 6.62}, "parts_of_the_energy_eV": {"straining_the_slab": 0.23, "straining_the_adsorbate": 1.52, "joining_the_two_in_those_shapes": -3.84}, "rVV10's_term_within_the_whole_eV": -0.91, "bader_charges_e": {"net_on_the_adsorbate's_atoms": 0.2, "at_its_closest_bonds_before_and_after": {"adsorbate Al (which had bonds to 3 N)": [2.46, 2.41], "adsorbate N (which had bonds to 2 C and 1 Al)": [-1.51, -1.37], "surface Cu": [-0.03, -0.39]}}, "dipole_of_the_free_adsorbate_debye": 0.0, "work_function_clean_and_covered_eV": [4.94, 4.08], "d_band_centre_of_the_clean_site_from_the_fermi_level_eV": {"Cu": -2.6}, "structure": {"about": "In Å, from the slab's nearest atom, with z along the outward normal.", "cell_ang": [[13.081, 0.0, 0.0], [-6.541, 11.329, 0.0], [0.0, 0.0, 30.0]], "adsorbate": ["Al -0.63 -1.56 2.06", "C -3.17 -2.69 2.55", "N -2.51 -1.45 2.14", "C -3.28 -0.33 2.71", "H -4.18 -2.77 2.11", "H -2.59 -3.57 2.24", "H -3.29 -2.73 3.64", "H -2.93 0.63 2.34", "H -3.24 -0.34 3.81", "H -4.34 -0.42 2.41", "C -0.62 -2.97 4.52", "N 0.05 -2.73 3.26", "C 1.18 -3.61 3.11", "H 0.08 -2.89 5.36", "H -1.08 -3.97 4.58", "H -1.41 -2.23 4.69", "H 0.89 -4.67 3.06", "H 1.73 -3.39 2.18", "H 1.89 -3.50 3.94", "C 1.61 -0.04 2.59", "N 0.24 0.12 2.09", "C -0.31 1.34 2.70", "H 2.08 -0.95 2.19", "H 1.61 -0.12 3.69", "H 2.24 0.81 2.30", "H -1.27 1.61 2.27", "H 0.37 2.19 2.52", "H -0.43 1.22 3.79"], "nearest_atoms_of_the_slab": ["Cu 0.00 0.00 0.00", "Cu -2.28 -1.31 0.00", "Cu -4.46 -2.57 -0.25", "Cu 2.15 -1.33 -0.24", "Cu 2.12 -3.82 -0.21", "Cu -2.22 -3.85 -0.24", "Cu -0.06 -2.57 -0.21", "Cu 2.16 1.26 -0.25", "Cu -4.45 -0.02 -0.24", "Cu -2.25 1.25 -0.25", "Cu -0.05 2.52 -0.24", "Cu -4.42 -5.08 -0.23", "Cu 4.31 -0.04 -0.23", "Cu -2.24 3.75 -0.21", "Cu -0.06 -5.08 -0.21", "Cu -4.43 2.49 -0.21", "Cu -6.61 -3.82 -0.21", "Cu -6.61 -1.29 -0.21", "Cu 2.13 3.75 -0.21", "Cu 4.31 -2.56 -0.21", "Cu 4.31 2.49 -0.21", "Cu -2.24 -6.34 -0.21", "Cu 2.12 -6.33 -0.21", "Cu -6.60 1.23 -0.21", "Cu 4.30 -5.07 -0.21"]}}, "as_the_other_functionals_relaxed_it": {"rev-vdW-DF2": {"lattice_longer_by_percent": 1.3, "bond_from_its_Al_to_Cu_ang": 2.58}, "vdW-DF2": {"lattice_longer_by_percent": 5.4, "binding": "1 of its N is bonded to 1 Cu of the surface; its Al is bonded to 1 Cu of the surface.", "bond_from_its_N_to_Cu_ang": 2.24}}, "orbital_levels_from_the_vacuum_eV": {"about": "An empty level within 1.2 eV of the vacuum is left out.", "r²SCAN+rVV10": {"free_adsorbate": {"highest_filled": -4.85}}}, "runs_below": "They are those on the slab with its adsorbate, and any that ran out of memory. The references' had like inputs, and are left out with their warnings. The first steps were stopped after six on purpose, which the DFT code can call a failure.", "run_times": ["run in the DFT code that needed more memory, 2 runs: 45 to 297 s each on 8 vCPUs (AMD EPYC, Intel Xeon).", "relaxations with a learned potential, and not DFT (136 atoms): 56 s on one shared H100.", "search for poses with the learned potential PET-MAD-S 1.6.0 and D3 (136 atoms): 3,906 s on 16 vCPUs (AMD EPYC).", "r²SCAN+rVV10 first steps from several poses in the DFT code, 3 runs (136 atoms): 1,554 to 3,506 s each on 8 vCPUs (AMD EPYC).", "r²SCAN+rVV10 relaxation (136 atoms): 2,346 s on 8 vCPUs (AMD EPYC).", "r²SCAN+rVV10 single point (136 atoms): 1,346 s on 16 vCPUs (AMD EPYC).", "rev-vdW-DF2 relaxation (136 atoms): 1,377 s on 8 vCPUs (AMD EPYC).", "rev-vdW-DF2 single point (136 atoms): 195 s on 16 vCPUs (AMD EPYC).", "vdW-DF2 relaxation (136 atoms): 1,212 s on 16 vCPUs (AMD EPYC).", "vdW-DF2 single point (136 atoms): 172 s on 32 vCPUs (AMD EPYC)."]}